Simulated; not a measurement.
{"material": "amorphous Ge₁₂As₇S₈₁", "nominal_atomic_percent": {"As": 7.0, "Ge": 12.0, "S": 81.0}, "how_its_cells_were_made": "A learned potential (a NEP) cooled 6 melts of about 100 atoms (starting temperature 1200 K) at 0.7 K/ps, under 0.3 GPa, and another, PET-MAD, annealed them. VASP, in r²SCAN+rVV10 without spin, then relaxed each glass's atoms and volume at 0 K. The melts were cooled under a load, which was chosen to bring six trial glasses near their measured densities. So fast a quench leaves more disorder than a real glass has, and the composition may really crystallise or unmix.", "cell": "Number 6 of 6. One cell's values scatter about the glass's.", "atoms_in_the_cell": {"As": 8, "Ge": 12, "S": 83}, "structure": {"method": "A learned potential's quench, last relaxed in r²SCAN+rVV10 by our DFT code.", "cubic_cell_side_angstrom": 14.227, "positions_angstrom": {"As": [[6.37, 9.43, 6.81], [13.8, 8.06, 10.15], [9.7, 13.87, 3.17], [2.5, 11.54, 3.77], [5.7, 13.04, 12.79], [9.82, 3.05, 0.17], [0.17, 13.04, 5.93], [11.13, 6.6, 2.6]], "Ge": [[8.49, 10.53, 11.57], [13.95, 10.6, 12.85], [13.18, 4.34, 14.15], [5.48, 9.04, 12.72], [3.53, 3.3, 1.39], [5.62, 12.3, 4.9], [0.68, 5.57, 6.63], [2.92, 11.33, 13.65], [0.56, 4.34, 3.16], [4.91, 6.05, 0.05], [6.92, 5.93, 11.5], [11.78, 9.96, 1.46]], "S": [[9.21, 6.67, 6.38], [10.19, 9.12, 11.11], [4.97, 1.65, 1.82], [1.85, 7.86, 10.43], [0.73, 0.68, 8.6], [7.41, 9.91, 13.42], [5.44, 5.24, 5.18], [6.34, 10.61, 3.6], [4.76, 8.21, 0.42], [7.86, 2.31, 8.63], [7.12, 0.15, 14.08], [12.01, 11.23, 13.85], [11.6, 13.12, 4.1], [1.94, 9.95, 0.91], [8.89, 6.47, 2.25], [12.84, 0.11, 3.01], [13.73, 8.6, 7.93], [8.27, 13.7, 10.8], [5.66, 9.0, 4.68], [9.13, 12.19, 1.7], [9.78, 2.98, 8.25], [11.58, 7.88, 0.75], [6.87, 14.14, 4.73], [5.59, 3.21, 5.3], [4.39, 5.25, 2.06], [13.21, 2.19, 10.79], [9.44, 8.43, 7.45], [12.98, 3.42, 4.09], [0.81, 8.88, 13.8], [14.17, 4.94, 12.21], [3.71, 13.33, 4.45], [1.88, 2.58, 2.71], [4.03, 13.76, 9.91], [1.6, 13.32, 2.54], [11.21, 8.16, 4.26], [13.56, 10.26, 10.67], [9.95, 3.25, 2.46], [12.87, 4.28, 10.78], [8.46, 4.55, 2.97], [5.18, 0.54, 8.57], [13.21, 2.21, 0.57], [13.97, 13.13, 1.75], [9.83, 10.46, 2.51], [11.43, 1.5, 14.04], [10.94, 1.32, 8.6], [0.07, 13.12, 9.35], [6.97, 5.47, 13.68], [5.92, 6.02, 7.03], [8.08, 12.6, 9.1], [4.33, 0.34, 11.79], [13.24, 8.43, 4.02], [7.07, 10.96, 9.87], [1.85, 14.12, 7.07], [5.88, 4.29, 10.39], [13.43, 10.23, 2.99], [2.08, 5.97, 9.69], [6.34, 1.96, 0.24], [3.87, 2.42, 6.14], [1.11, 12.37, 12.82], [7.27, 2.76, 10.54], [0.16, 5.58, 1.35], [8.56, 9.93, 6.37], [8.74, 13.43, 5.19], [7.86, 5.54, 7.44], [2.57, 6.11, 7.7], [11.37, 1.37, 10.64], [3.2, 5.42, 12.99], [1.56, 5.76, 4.57], [9.05, 6.0, 10.83], [3.23, 3.4, 13.39], [9.58, 12.49, 11.89], [4.19, 2.36, 8.16], [5.66, 7.71, 10.94], [1.28, 11.08, 5.6], [13.93, 3.64, 7.22], [14.1, 2.46, 5.54], [5.48, 11.49, 6.96], [13.09, 12.56, 7.74], [11.02, 4.88, 13.88], [9.85, 7.39, 12.13], [3.91, 10.39, 11.87], [13.09, 6.79, 7.22], [4.37, 12.65, 0.41]]}}, "density": {"method": "The volume that VASP's r²SCAN+rVV10 gave after the learned potential's quench.", "known_error": "It was about 4% under the measured density in 32 chalcogenide glasses and films.", "g_per_cm3": 2.38}, "thermal_conductivity": {"method": "Calculated by the harmonic theory of Allen and Feldman, in r²SCAN+rVV10 without spin, by our plane-wave PAW DFT code. That relaxed the cell's atoms again at its volume, to 0.003 eV/Å, and found its force constants by perturbation theory, at 300 eV and Γ. They were interpolated to 4×4×4 wavevectors, with the long-ranged forces of the Born charges. A mode's diffusivity sums its couplings to the others by the heat flux, and we gave that sum's delta function a Gaussian's standard deviation of 0.6 meV, which is four spacings of the lower half of the modes. The modes have Bose–Einstein statistics, and the structure is frozen at every temperature. Anharmonicity, the long free paths of sound waves, any electrons' heat and a film's interfaces are left out.", "known_error": "It usually reads low, and it failed its check on changes. For about 35 chalcogenide glasses and films at room temperature, it gave a median of about 0.75 of the measured value, and 0.6 to 1.15 for eight in ten. Most bulk selenides read about 0.7, as did Ge₂Sb₂Te₅, the best-measured film, while one laboratory's films and two Te-rich glasses mostly read high. It followed the changes among bulk Ge–Ga–Se glasses, but among like tellurides it did worse than assuming none. Other temperatures are unchecked, and many such glasses soften or crystallise below 600 K.", "at_300_k_w_per_m_k": 0.154, "along_x_y_and_z_at_300_k_w_per_m_k": [0.16, 0.161, 0.142], "by_temperature_w_per_m_k": {"100 K": 0.132, "150 K": 0.143, "200 K": 0.149, "250 K": 0.152, "300 K": 0.154, "400 K": 0.156, "500 K": 0.157, "600 K": 0.158}}, "dielectric_response": {"method": "Perturbation theory in r²SCAN+rVV10 by our DFT code, on one shifted k-point, with the ions' part from the harmonic modes at Γ. One soft mode can dominate that part in a cell.", "known_error": "These weren't checked against measurements, and defect levels in a quenched cell's gap can inflate them. In 99 chalcogenide cells the electronic constant was a median 6% above that of a method in VASP, and the static one 9%.", "electronic_dielectric_constant": 4.51, "static_dielectric_constant": 5.4, "mean_born_charges_e": {"As": 1.48, "Ge": 2.43, "S": -0.49}}, "run_times": ["r²SCAN+rVV10 relaxation, perturbation theory with a field and Allen–Feldman sums in our DFT code (103 atoms): 787 s on 16 vCPUs (AMD EPYC)."]}